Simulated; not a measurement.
{"formula": "Sc8As3PSe4", "space_group": "R-3m", "property": "Bader charges", "method": {"name": "r²SCAN, with Bader's analysis of the density", "program": "our DFT code", "known_error": "In our tests on over 100 crystals, our DFT code's and VASP's mean charges of an element differed by 0.01 e in the median, and by about 0.3 e at most, in perchlorates, where our DFT code's match a calculation with all the electrons."}, "notes": ["A Bader charge is not an oxidation state: in a salt it's usually smaller, and in an alloy it also counts how the atoms share the space.", "Our own script averages the atoms' charges, and gives any maximum of the density on a bond between two like atoms of a non-metal or metalloid to those atoms.", "Electrons between the atoms, as in an electride, count as an atom's unless the density has a maximum there."], "structure": {"cell": {"a": 7.689, "c": 19.034}, "sites": [["Sc", "6c", 0, 0, 0.2451], ["Sc", "18h", 0.1634, 0.8366, 0.5771], ["As", "9d", 0.5, 0, 0.5], ["P", "3b", 0, 0, 0.5], ["Se", "3a", 0, 0, 0], ["Se", "9e", 0.5, 0, 0]], "relaxed_in": "r²SCAN", "starting_structure": "a calculated one from the Alexandria database"}, "values": {"mean_charges_e": {"Sc": 1.65, "As": -1.82, "P": -1.96, "Se": -1.44}, "mean_basin_volumes_Å3": {"Sc": 11.2, "As": 29.5, "P": 28.1, "Se": 29.7}}, "ground_state": {"method": "r²SCAN", "program": "our DFT code", "energy_above_hull_meV_per_atom": 9, "magnetic_order": "none"}, "run_times": {"this_property": ["Our DFT code, r²SCAN single point with Bader charges (16 atoms, 9×9×9 k-mesh): 24 s on 16 vCPUs (AMD EPYC)."]}}